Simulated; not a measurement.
{"formula": "BiInS", "space_group": "C2/m", "property": "electronic permittivity and Born charges", "method": {"name": "HSE06 perturbation theory, with the ions held, on the structure from r²SCAN+rVV10", "program": "dft", "known_error": "In our tests of HSE06 on 19 crystals without moments, the electronic permittivity was typically 2% from the measured one, and at worst 35% too low."}, "notes": ["The structure's stability wasn't tested in HSE06.", "The remaining notes are on the crystal's structure and ground state.", "The ground state's two gaps alone don't show whether spin–orbit coupling has inverted the bands.", "Without spin–orbit coupling, the gap in r²SCAN+rVV10 of a compound of Pb, Bi or Po can be far wider than the real one, as it is in PbTe and Bi₂Te₃.", "With spin–orbit coupling a gap in r²SCAN+rVV10 is usually too narrow, unless the bands are inverted, so it needn't be nearer the real one than the gap without."], "caution": "Some of these results are doubtful; see the notes after them.", "structure": {"cell": {"a": 12.484, "b": 4.084, "c": 7.803, "beta": 115.59}, "sites": [["Bi", "4i", 0.1512, 0, 0.4435], ["In", "4i", 0.1706, 0, 0.0924], ["S", "4i", 0.3873, 0, 0.1292]], "relaxed_in": "r²SCAN+rVV10", "starting_structure": "a calculated one from the Alexandria database"}, "values": {"electronic_permittivity": null, "refractive_index": null, "principal_refractive_indices": null, "birefringence": null, "reflectance_below_the_gap": null, "electronic_polarisability_Å3_per_formula_unit": null, "electronic_permittivity_tensor": null, "born_charges_e": null}, "ground_state": {"method": "r²SCAN+rVV10", "program": "dft", "energy_above_hull_meV_per_atom": 50, "magnetic_order": "none"}, "notes_on_the_results": {"notes": ["The numbers that follow are only as calculated, and are too unsure to count as results. The response to a field didn't converge with the k-points of our usual mesh, and no finer one was run.", "Electronic permittivity ε∞, with the ions held: 10.15 along b, and from 7.02 to 9.92 in the plane of a and c, with a mean of 9.03. Well below the gap and above the vibrations, the mean gives a refractive index of 3.005, and the birefringence is 0.535. Light that passes straight through the layers has indices of 3.083 and 3.185, which differ by 0.102.", "Born charges in e, as means over directions: Bi +0.19 (principal values −0.13, +0.29 and +0.41), In +2.65 (principal values +1.67, +3.03 and +3.25), S −2.84 (principal values −3.32, −3.15 and −2.05).", "Where the gap without exact exchange is narrow or closed, as it is here, HSE06's electronic permittivity can be far off.", "Spin–orbit coupling more than halves the gap in r²SCAN+rVV10, so these values, which leave it out, may be far off.", "The remaining notes are on the crystal's structure and ground state.", "The crystal lies 50 meV per atom above another structure of this formula, one built by analogy with a form of BiInTe, in space group Pnma."]}, "run_times": {"this_property": ["HSE06 single point (6 atoms, 48 k-points): 2.0 min on 16 vCPUs (Intel Xeon).", "HSE06 DFPT permittivity and Born charges with their ground state (6 atoms, 48 k-points): 9.8 min on 16 vCPUs (Intel Xeon).", "Together these used 3.1 vCPU-hours."]}}